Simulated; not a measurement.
{"formula": "V(BF4)2", "space_group": "C2/m", "property": "phonon spectrum", "method": {"name": "harmonic phonons by finite displacements in r²SCAN+U+rVV10", "program": "The DFT code for the forces and phonopy 4.13 for the interpolation, with our own scripts for the force constants and sums", "known_error": "In our tests of r²SCAN on magnetic insulators, mostly with a U, the highest optical frequency at Γ, without any longitudinal shift, was typically 1% from the measured one and at worst 35% (17 crystals), and the entropy, which lacks the spins' part, up to 22% too low (4)."}, "notes": ["The force constants are from frozen waves at 6 distinct wavevectors, on a superlattice that is at least 9 Å across.", "The LO–TO splitting is from Born charges and ε∞ found by perturbation theory with PBEsol+U, on the crystal as relaxed in PBEsol+U, with a U of 2.4 eV on V, so the longitudinal modes and the highest frequency are less sure than the rest.", "The optical frequencies at Γ are without the shift of the longitudinal modes.", "The sums over the modes are given whether or not the crystal survives to each temperature, and leave out anharmonicity, thermal expansion and the spins' part.", "An instability between the calculated wavevectors could be missed, as could a weak one to a uniform strain.", "The Debye temperature is that of a Debye spectrum with the same mean frequency, and can lie far from the usual one, which rests on the sound waves.", "The dispersion's lines are in the reciprocal axes of the conventional cell, and run from Γ up to the wave that doubles the primitive cell. A point with * is interpolated, which is least sure for the lowest branches, and can make a real mode imaginary. At ζ = 0 the longitudinal modes have their shift for that direction. On a superlattice under 10 Å across, a low mode with * can be off by half or more, as one was in our test of HfVGe.", "Wavevectors q are in the reciprocal axes of the conventional cell.", "The remaining notes are on the crystal's structure and ground state.", "In our tests on five chlorides and bromides, the gap in r²SCAN with a U was up to 1.5 eV too narrow. We have tested no fluoride, whose gap may be several eV too narrow.", "r²SCAN+U+rVV10 can choose the wrong magnetic order, or give one to a crystal that really has none."], "caution": "Some of these results are doubtful; see the notes after them.", "values": {"has_imaginary_modes": false, "highest_frequency_cm-1": 1335, "optical_frequencies_at_gamma_cm-1": [90, 96, 102, 133, 137, 157, 183, 202, 242, 281, 306, 318, 322, 341, 409, 441, 497, 501, 509, 514, 576, 585, 767, 771, 928, 960, 969, 974, 1210, 1225], "highest_longitudinal_frequency_at_gamma_cm-1": 1333, "frequencies_at_zone_boundary_cm-1": {"q = (1, 0, 0)": [30, 65, 72, 92, 104, 107, 132, 147, 150, 158, 200, 246, 283, 303, 325, 337, 341, 428, 428, 499, 507, 509, 510, 581, 588, 770, 772, 914, 962, 978, 979, 1198, 1328], "q = (1/2, 1/2, 0)": [36, 58, 73, 86, 102, 116, 126, 134, 153, 169, 198, 247, 281, 304, 324, 327, 340, 418, 434, 500, 507, 507, 511, 581, 583, 768, 771, 947, 968, 976, 992, 1236, 1242], "q = (0, 0, 1/2)": [54, 66, 76, 96, 115, 120, 133, 135, 138, 170, 196, 248, 267, 303, 316, 325, 350, 433, 434, 493, 506, 513, 516, 569, 595, 766, 770, 939, 948, 977, 1117, 1218, 1224], "q = (1/2, 1/2, 1/2)": [57, 67, 87, 95, 110, 123, 125, 133, 146, 182, 188, 248, 268, 305, 318, 331, 336, 430, 438, 502, 504, 505, 516, 576, 583, 767, 768, 927, 948, 1009, 1072, 1213, 1235], "q = (1, 0, 1/2)": [63, 69, 91, 101, 112, 114, 115, 147, 150, 175, 196, 246, 270, 301, 314, 319, 346, 425, 445, 493, 503, 512, 517, 576, 583, 767, 769, 939, 950, 1013, 1030, 1241, 1242]}, "dispersion_cm-1": {"(ζ, 0, 0)": {"ζ = 0": [0, 0, 0, 90, 95, 102, 133, 137, 158, 183, 202, 242, 281, 306, 322, 341, 348, 409, 443, 497, 504, 509, 514, 585, 586, 771, 775, 928, 960, 969, 974, 1210, 1336], "ζ = 1/2*": [20, 44, 58, 73, 104, 108, 134, 142, 153, 173, 201, 245, 283, 304, 324, 339, 343, 415, 439, 498, 506, 508, 512, 582, 588, 769, 775, 919, 965, 970, 977, 1204, 1332], "ζ = 1": [30, 65, 72, 92, 104, 107, 132, 147, 150, 158, 200, 246, 283, 303, 325, 337, 341, 428, 428, 499, 507, 509, 510, 581, 588, 770, 772, 914, 962, 978, 979, 1198, 1328]}, "(0, ζ, 0)": {"ζ = 0": [0, 0, 0, 90, 102, 104, 133, 138, 157, 183, 202, 242, 281, 307, 318, 322, 341, 409, 441, 501, 501, 509, 514, 576, 585, 767, 771, 960, 969, 974, 1007, 1210, 1225], "ζ = 1/2*": [45, 63, 70, 86, 101, 115, 129, 135, 152, 167, 199, 244, 281, 307, 320, 329, 339, 418, 435, 499, 504, 509, 512, 581, 584, 767, 772, 949, 958, 981, 1005, 1208, 1256], "ζ = 1": [30, 65, 72, 92, 104, 107, 132, 147, 150, 158, 200, 246, 283, 303, 325, 337, 341, 428, 428, 499, 507, 509, 510, 581, 588, 770, 772, 914, 962, 978, 979, 1198, 1328]}, "(0, 0, ζ)": {"ζ = 0": [0, 0, 0, 90, 95, 102, 133, 137, 157, 183, 202, 242, 306, 313, 322, 322, 341, 409, 465, 497, 502, 509, 514, 577, 585, 768, 771, 928, 960, 969, 1123, 1210, 1239], "ζ = 1/4*": [38, 45, 80, 83, 95, 116, 122, 141, 145, 178, 200, 245, 292, 305, 317, 322, 347, 420, 451, 494, 502, 511, 517, 572, 590, 767, 770, 932, 955, 973, 1120, 1213, 1233], "ζ = 1/2": [54, 66, 76, 96, 115, 120, 133, 135, 138, 170, 196, 248, 267, 303, 316, 325, 350, 433, 434, 493, 506, 513, 516, 569, 595, 766, 770, 939, 948, 977, 1117, 1218, 1224]}}, "density_of_states": {"bin_width_cm-1": 100, "percent_of_modes": [12, 20, 6, 12, 9, 16, 0, 6, 0, 9, 3, 0, 6, 0]}, "mean_frequency_cm-1": 457, "mean_frequency_by_element_cm-1": {"V": 236, "B": 898, "F": 374}, "debye_temperature_of_the_mean_frequency_K": 876, "widest_gap_cm-1": 171, "branch_groups": [{"branches": 11, "range_cm-1": [0, 206], "kinetic_energy_percent": {"F": 84, "V": 10}}, {"branches": 1, "range_cm-1": [242, 249], "kinetic_energy_percent": {"F": 95}}, {"branches": 5, "range_cm-1": [267, 350], "kinetic_energy_percent": {"F": 66, "V": 32}}, {"branches": 2, "range_cm-1": [409, 469], "kinetic_energy_percent": {"F": 90}}, {"branches": 4, "range_cm-1": [493, 519], "kinetic_energy_percent": {"F": 92}}, {"branches": 2, "range_cm-1": [569, 595], "kinetic_energy_percent": {"F": 92}}, {"branches": 2, "range_cm-1": [766, 775], "kinetic_energy_percent": {"F": 98}}, {"branches": 4, "range_cm-1": [914, 1138], "kinetic_energy_percent": {"B": 80, "F": 20}}, {"branches": 2, "range_cm-1": [1198, 1335], "kinetic_energy_percent": {"B": 76, "F": 24}}], "zero_point_energy_meV_per_atom": 84.9, "vibrational_free_energy_meV_per_atom": {"50 K": 85, "100 K": 82, "200 K": 72, "298 K": 55, "600 K": -29, "1000 K": -193}, "vibrational_entropy_J_per_K_mol_atoms": {"50 K": 2.2, "100 K": 6.2, "200 K": 13.6, "298 K": 19.6, "600 K": 33.3, "1000 K": 45.0}, "isochoric_heat_capacity_J_per_K_mol_atoms": {"50 K": 3.9, "100 K": 7.9, "200 K": 13.5, "298 K": 16.9, "600 K": 21.8, "1000 K": 23.6}, "isochoric_specific_heat_at_298_K_J_per_g_K": 0.829, "mean_on_site_force_constant_N_per_m": {"V": 227, "B": 591, "F": 237}, "rms_displacement_along_one_axis_at_298_K_Å": {"V": 0.133, "B": 0.131, "F": 0.152}, "rms_displacement_along_one_axis_at_0_K_Å": {"V": 0.051, "B": 0.059, "F": 0.068}, "rms_displacement_by_axis_at_298_K_Å": {"V": {"a": 0.123, "b": 0.164, "c": 0.101}, "B": {"a": 0.12, "b": 0.152, "c": 0.117}, "F": {"a": 0.141, "b": 0.171, "c": 0.141}}}, "structure": {"cell": {"a": 9.36, "b": 5.703, "c": 4.84, "beta": 102.56}, "sites": [["V", "2a", 0, 0, 0], ["B", "4i", 0.1997, 0, 0.6707], ["F", "4i", 0.1616, 0, 0.3708], ["F", "4i", 0.3462, 0, 0.7625], ["F", "8j", 0.13, 0.1951, 0.7719]], "relaxed_in": "r²SCAN+U+rVV10 (U = 1 eV on V)", "starting_structure": "a calculated one from the Alexandria database"}, "ground_state": {"method": "r²SCAN+U+rVV10", "program": "dft", "energy_above_hull_meV_per_atom": 37, "magnetic_order": "ferromagnetic", "kind_of_order_is_decided_in_this_method": false}, "notes_on_the_results": {"notes": ["The zone's boundary is listed only where a wave doubles the cell. The softest mode there has 89% of its kinetic energy on F and 11% on B, and moves the atoms mostly along b. F moves furthest.", "The displacements are rough, since they rest on long waves that slide layers, chains or molecules past one another.", "The forces are those of its calculated ferromagnetic order at 0 K.", "The remaining notes are on the crystal's structure and ground state.", "The crystal's relaxation moved far from the starting structure.", "The crystal lies 37 meV per atom above another structure of this formula, one built by analogy with a form of HgB₂F₈, in space group C2/c.", "The magnetic order is undecided, since the lowest states are too close to rank with confidence."]}, "run_times": {"this_property": ["r²SCAN+U+rVV10 single point, 23 runs (11 atoms, 64 k-points, spin-polarised): 18 to 28 s each on 4 vCPUs (AMD EPYC), summing to 7.9 min.", "r²SCAN+U+rVV10 single point, 69 runs (22 atoms, 32 k-points, spin-polarised): 8 to 17 s each on 16 vCPUs (AMD EPYC), summing to 15 min.", "PBEsol+U single point (11 atoms, 72 k-points, spin-polarised): 10 s on 4 vCPUs (AMD EPYC).", "PBEsol+U relaxation, 2 runs (11 atoms, spin-polarised): 11 s (60 k-points, 2 steps) and 80 s (72 k-points, 27 steps) on 4 vCPUs (AMD EPYC).", "PBEsol+U relaxation (11 atoms, 216 k-points, spin-polarised, 2 steps): 12 s on 16 vCPUs (AMD EPYC).", "PBEsol+U single point with band energies, 2 runs (11 atoms, 216 k-points, spin-polarised): 9 s (bands at 36 k-points) and 17 s (bands at 117 k-points) on 16 vCPUs (AMD EPYC).", "PBEsol+U DFPT permittivity and Born charges with their ground state (11 atoms, 60 k-points, further k-points of its own for the field's response, spin-polarised): 16 s on 16 vCPUs (AMD EPYC).", "phonopy, phonon spectrum and thermal properties from given force constants (11 atoms): 4 s on 4 vCPUs (AMD EPYC).", "phonopy, phonon density of states from given force constants (11 atoms): 3 s on 4 vCPUs (AMD EPYC).", "phonopy, phonon dispersion from given force constants (11 atoms): 3 s on 4 vCPUs (AMD EPYC).", "Together these used 5.0 vCPU-hours."]}}